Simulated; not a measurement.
{"formula": "Na2S5", "space_group": "Pnma", "property": "spin–orbit splittings at the band edges", "method": {"name": "r²SCAN with spin–orbit coupling", "program": "dft", "known_error": "In our tests on 11 semiconductors with no atom heavier than tellurium, r²SCAN's split-off energies were typically 5% under the measured ones (in Carrier and Wei, arXiv:cond-mat/0403409), while its gaps are usually too narrow, and its spin splittings have had only one test against measurement (Sakano et al., arXiv:1205.3005)."}, "notes": ["The bands, and so the gap, were made self-consistent with spin–orbit coupling, with no atom moved.", "The crystal has an inversion, which with time reversal keeps every level twofold, so no band's spins are split.", "Coordinates of k are in the reciprocal axes of the conventional cell.", "The remaining notes are on the crystal's structure and ground state.", "The gap in r²SCAN is typically 20 to 30% too narrow, by our tests."], "structure": {"cell": {"a": 7.689, "b": 14.558, "c": 5.806}, "sites": [["Na", "4a", 0, 0, 0], ["Na", "4c", 0.0542, 0.25, 0.2085], ["S", "4c", 0.3591, 0.25, 0.7252], ["S", "8d", 0.0424, 0.6342, 0.3877], ["S", "8d", 0.2031, 0.6027, 0.6617]], "relaxed_in": "r²SCAN", "starting_structure": "a measured one from the Crystallography Open Database"}, "values": {"r²SCAN_gap_without_the_coupling_eV": 2.0, "r²SCAN_gap_with_the_coupling_eV": 2.0, "valence_top_at": "near k = (0, 0, 0.29)", "conduction_bottom_at": "near k = (0, 0, 0.33)", "valence_spin_splitting_meV": 0, "valence_spin_splitting_coefficient_α_eV_Å": 0, "conduction_spin_splitting_meV": 0, "conduction_spin_splitting_coefficient_α_eV_Å": 0}, "ground_state": {"method": "r²SCAN", "program": "dft", "energy_above_hull_meV_per_atom": 0, "magnetic_order": "none"}, "notes_on_the_results": {"notes": ["Without the coupling, neither edge is a threefold level that lies clear of the other bands, so no split-off energy is given."]}, "run_times": {"this_property": ["r²SCAN+SOC single point with band energies (28 atoms, 18 k-points, with a search for the band edges over many further k-points): 25 s on 16 vCPUs (AMD EPYC)."]}}